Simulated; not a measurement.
{"formula": "Mg2Rh3Te", "space_group": "P-3m1", "property": "surface energy and work function", "of": {"face": "(1 0 -1 0)", "termination": "half a plane of RhTe, with MgRh at 1.29 Å beneath it as cut"}, "method": {"name": "r²SCAN on a slab", "program": "dft", "known_error": "In our r²SCAN tests on four faces of Fe and Ni, work functions were 0.25 to 1.0 eV too low, and Fe's mean surface energy matched measurement; other magnets' are untested."}, "notes": ["The slab was started in the crystal's magnetic order, and no other was tried at the face.", "The surface stress is rough: in our test on one face of a metal, it went from 0.8 to 1.9 N/m with the mesh and the thickness.", "The moments are sizes, for each element's outermost atoms, however deep those lie. Each is within a sphere whose radius is about 0.4 of its atom's shortest bond, so a change in that bond at the face changes the value by that alone.", "The cut leaves half of one plane on each side, and a face that ends in a whole plane can have very different values.", "The cut breaks 20.7 Mg–Rh (2.70 to 2.79 Å), 16.6 Rh–Rh (3.07 to 3.18 Å), 12.4 Mg–Te (3.21 Å), 12.4 Rh–Te (2.71 Å) and 4.1 Mg–Mg (3.03 Å) bonds per nm², for the two new faces together.", "The slab is bare and stoichiometric. A learned potential (PET-OMat) chose its cut and starting positions, from which r²SCAN relaxed it. A reconstruction may have been missed, and no other thickness was tried.", "The values leave out spin–orbit coupling.", "The remaining notes are on the crystal's structure and ground state.", "The magnetic orders were compared without spin–orbit coupling, which is strong on Rh, and can change which is lowest."], "caution": "The crystal's structure or ground state is in some doubt; see the notes after the results.", "structure": {"cell": {"a": 4.464, "c": 5.409}, "sites": [["Mg", "2d", "1/3", "2/3", 0.1478], ["Rh", "1a", 0, 0, 0], ["Rh", "2d", "1/3", "2/3", 0.6549], ["Te", "1b", 0, 0, 0.5]], "relaxed_in": "r²SCAN", "starting_structure": "a calculated one from the Open Quantum Materials Database", "slab": {"atoms": 36, "thickness_A": 11.6, "surface_cell": {"a": 5.41, "b": 8.93, "gamma": 90.0}}}, "values": {"surface_energy_J_per_m2": 1.07, "work_function_eV": 4.43, "tensile_surface_stress_averaged_over_directions_N_per_m": 2.4, "outer_atoms_move_out_from_slab_middle_A": {"Rh": -0.32, "Te": 0.03}, "moment_within_spheres_of_topmost_atoms_μB": {"Rh": 0.11}, "their_moment_within_spheres_in_the_crystal_μB": {"Rh": 0.29}}, "ground_state": {"method": "r²SCAN", "program": "dft", "energy_above_hull_meV_per_atom": 81, "magnetic_order": "ferromagnetic"}, "notes_on_the_results": {"notes": ["Another cut of this face gives 1.07 J/m².", "The remaining notes are on the crystal's structure and ground state.", "DFT often gives a metal weak moments that the real one lacks, so this one's may not be real."]}, "run_times": {"this_property": ["The learned potential PET-OMat, first guess at the structure, which DFT may not use (6 atoms): 8 s on 4 vCPUs (AMD EPYC).", "The learned potential PET-OMat, screening and relaxations of candidate slabs, 3 runs (at most 96 atoms): from 27 s (1 face) to 2.5 min (14 faces) on 16 vCPUs, summing to 3.4 min.", "r²SCAN relaxation in a fixed cell, 10 runs (spin-polarised, cell with vacuum): from 15 s (12 atoms, 81 k-points, 4 steps) to 3.6 min (36 atoms, 35 k-points, 6 steps) on 16 vCPUs (AMD EPYC), summing to 12 min.", "r²SCAN single point, 11 runs: from 10 s (6 atoms, 2,028 k-points, spin-polarised) to 2.1 min (12 atoms, 1,190 k-points, spin-polarised) on 16 vCPUs, summing to 9.3 min.", "r²SCAN single point, 3 runs (6 atoms): from 16 s (2,028 k-points) to 1.8 min (2,210 k-points) on 4 vCPUs, summing to 3.6 min.", "Together these used 6.9 vCPU-hours.", "These runs were for 5 cuts of its faces together."]}}